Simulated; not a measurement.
{"formula": "AmZrF6", "space_group": "Cmme", "property": "refractive index and optical absorption", "method": {"name": "r²SCAN by independent particles, moved to HSE06's gap, without excitons, local fields, phonons or spin–orbit coupling", "program": "dft", "known_error": "In our test on PbTe, whose gap spin–orbit coupling nearly closes, this method falsely made it a solar cell of 28% efficiency."}, "notes": ["Spin–orbit coupling, which is left out, splits a partly filled f shell, and may change the gap and this spectrum markedly.", "The onsets share the error of HSE06's gap. We have no test on such magnets, and in our tests on four magnetic dioxides of actinides HSE06 missed the measured gap by 0.3 eV on average.", "Coordinates of k are in the reciprocal axes of the conventional cell.", "The remaining notes are on the crystal's structure and ground state.", "Nearly all the compounds of Am from which the hull is built are copies of like elements' compounds, so a missing competing phase is likelier than usual.", "In our tests against measurement, r²SCAN bound trivalent americium too weakly, by about 0.8 eV for each Am atom, and tetravalent by 0.4. So it can make americium divalent where it really isn't.", "r²SCAN puts the filled 5f levels of americium too high and the empty ones too low, so the real gap may be much wider than r²SCAN's, as it was by 1.5 to 2 eV in our tests of three dioxides.", "The ground state's two gaps alone don't show whether spin–orbit coupling has inverted the bands.", "With spin–orbit coupling a gap in r²SCAN is usually too narrow, unless the bands are inverted, so it needn't be nearer the real one than the gap without.", "r²SCAN can choose the wrong magnetic order, or give one to a crystal that really has none."], "caution": "Some of these results are doubtful; see the notes after them.", "structure": {"cell": {"a": 7.557, "b": 11.092, "c": 5.362}, "sites": [["Am", "4g", 0, 0.25, 0.4513], ["Zr", "4a", 0.25, 0, 0], ["F", "8m", 0, 0.0735, 0.1564], ["F", "16o", 0.1895, 0.1281, 0.7413]], "relaxed_in": "r²SCAN", "starting_structure": "a guess, made by putting other elements into another crystal's structure, with its cell estimated from like compounds, by learned potentials and a fit to DFT's volumes"}, "values": {"refractive_index_at_long_wavelengths": 1.81, "electronic_permittivity": 3.27, "refractive_index_at_589_nm": 2.19, "refractive_index_at_589_nm_by_polarisation": {"along a": 2.15, "along b": 2.16, "along c": 2.25}, "birefringence_at_long_wavelengths": 0.022, "birefringence_at_589_nm": 0.097, "abbe_number": null, "onset_of_direct_absorption_at_1_per_μm_eV": 2.17, "onset_above_band_gap_eV": 0.03, "onset_of_direct_absorption_at_10_per_μm_eV": 2.28, "direct_absorption_at_589_nm_per_μm": 0, "efficiency_of_an_ideal_solar_cell_0.5_μm_thick_by_direct_absorption_percent": 18.8}, "ground_state": {"method": "r²SCAN", "program": "dft", "energy_above_hull_meV_per_atom": 0, "magnetic_order": "ferromagnetic", "kind_of_order_is_decided_in_this_method": false}, "notes_on_the_results": {"notes": ["Spin–orbit coupling takes much of r²SCAN's gap, so this spectrum, which lacks it, may be far from the real one.", "Every transition is moved up by 1.38 eV, which makes the least direct gap 2.16 eV, as in HSE06. That is also its band gap, to within 0.02 eV.", "The transition across r²SCAN's least direct gap, at the zone-boundary point k = (0, 1, 0), is forbidden or nearly so: its Kane energy 2|p|²/m is under 0.01 eV. No transition at that point up to 3.0 eV higher has a mean Kane energy of 1 eV.", "The polarisations' onsets lie close together: their spread, from where one reaches 1 per μm to where all do, is 0.04 eV.", "Up to 9 eV, the mean ε₂, smoothed by 0.1 eV, has peaks of 3.1 at 2.4 eV, 1.4 at 3.7 eV, 0.83 at 4.4 eV and 0.63 at 6.3 eV.", "The mean index doesn't rise from 656 nm to 486, where it is 2.01 and 1.69, so it has no Abbe number.", "Sunlight (AM1.5G) offers 11.5 mA/cm² above the band gap of 2.15 eV, of which a film 500 nm thick on a mirror, with no reflection at its front, absorbs 11.0. With only the radiative loss of a perfect absorber with that gap, a film's efficiency would be 18.8%. That is as uncertain as the absorption near the edge.", "The shift exceeds the gap that it corrects, so the strength of the absorption near the edge is uncertain. Where that absorption is strong, the index is uncertain too, even at long wavelengths. In a magnet one shift for all transitions is crude, and those within an ion's own shell, which colour many such crystals, are missing. With Am, spin–orbit coupling could lower the edge by anything from almost nothing to about 1.2 eV, and no value from this spectrum is corrected for that. If p, d or f levels of Am form a band edge, spin–orbit coupling mixes them, which can brighten a weak or forbidden transition, though not one that parity forbids. r²SCAN misplaces the f levels of Am, so the transitions from or to them are unreliable.", "The remaining notes are on the crystal's structure and ground state.", "The magnetic order is undecided, since the lowest states are too close to rank with confidence."]}, "run_times": {"this_property": ["HSE06 single point with band energies (16 atoms, 36 k-points, bands at 6 k-points, spin-polarised): 2.7 min on 16 vCPUs (AMD EPYC).", "r²SCAN single point with independent-particle optics, 2 runs (16 atoms, 192 k-points, spin-polarised): 41 s (1 k-point for the optics, 55 empty bands) and 9.5 min (83 empty bands, k·p interpolation between the k-points) on 16 vCPUs (Intel Xeon).", "Together these used 3.4 vCPU-hours."]}}